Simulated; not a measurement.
{"formula": "YbCo2Ge2", "space_group": "I4/mmm", "property": "band gap", "method": {"name": "HSE06, without phonons or spin–orbit coupling", "program": "dft", "known_error": "In our tests HSE06 closed several narrow gaps, of up to 0.3 eV, and an optical one of 0.75 eV. A zero can also be false where the real crystal has a lower symmetry."}, "notes": ["The remaining notes are on the crystal's structure and ground state.", "r²SCAN binds trivalent Yb too weakly, by about 0.6 eV for each Yb atom beyond its usual error, and divalent YbCl₂ by 0.4, in our tests against measurement. It also puts Yb's filled 4f levels too high, which narrows the gap of a compound of divalent Yb or closes it."], "caution": "Some of these results are doubtful; see the notes after them.", "structure": {"cell": {"a": 3.917, "c": 10.126}, "sites": [["Yb", "2a", 0, 0, 0], ["Co", "4d", 0, 0.5, 0.25], ["Ge", "4e", 0, 0, 0.371]], "relaxed_in": "r²SCAN", "starting_structure": "a calculated one from the Materials Project"}, "values": {"band_gap_eV": 0.0}, "ground_state": {"method": "r²SCAN", "program": "dft", "energy_above_hull_meV_per_atom": 0, "band_gap_eV": 0.0, "band_gap_with_spin_orbit_eV": 0.0, "magnetic_order": "ferrimagnetic", "kind_of_order_is_decided_in_this_method": false}, "notes_on_the_results": {"notes": ["Neither spin has a gap at the Fermi level in HSE06.", "The moments change markedly in HSE06: one on Co is 1.65 μB, against 0.44 μB in r²SCAN.", "The remaining notes are on the crystal's structure and ground state.", "The magnetic order is undecided, since the lowest states are too close to rank with confidence. DFT often gives a metal weak moments that the real one lacks, so this one's may not be real.", "Spin–orbit coupling takes the ground state's density of states at the Fermi level from 0.62 to 1.32 per eV per atom. So large a change may come from a sharp peak, and is then unreliable."]}, "run_times": {"this_property": ["HSE06 single point with band energies (10 atoms, 147 k-points, bands at 12 k-points, spin-polarised): 19 min on 16 vCPUs (AMD EPYC).", "HSE06 single point (10 atoms, 147 k-points, spin-polarised): 2.2 min on 16 vCPUs (AMD EPYC).", "Together these used 5.6 vCPU-hours."]}}